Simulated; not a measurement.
{"material": "AgAl", "family": "alloyed compounds of solder joints and wire bonds", "design": {"compound": "AgAl", "pad_additive": "none", "pad_percent": 50, "solder_additive": "none", "solder_percent": 20}, "formula": "AgAl", "started_from": "a structure of the plain compound from a list of calculated crystals, which a learned potential may have relaxed", "space_group_of_that_start": "R-3m", "method": "r²SCAN, at 0 K, with the cell and atoms relaxed and without spin–orbit coupling", "check_against_measurements": {"summary": "For plain compounds the change of volume passed its check against diffraction, where differences between two missed by 1.6 percentage points (root mean square, 106 crystals), or 2.1 for those of Fe and Co (19). So did an additive's effect on it in alloys without Fe or Co, missing by 0.8 in 10 series. The heat was compared with calorimetry on 52 crystals, and on 11 additions, whose effects it missed by 3.7 kJ for each mole of atoms, against a bar of 2.5, and the energy above rivals is unchecked.", "properties": {"change of volume": {"bar": "missed, with an error in an additive's effect of 1.01 percentage points in alloys with Fe or Co, the only ones that missed, against a bar of 1 and 1.7 for predicting no change", "least_change_taken_as_resolved": "2.2 percentage points"}, "heat of reaction": {"bar": "missed, with an error in a change of 11 kJ for each mole of atoms, against a bar of 8 and 27 for predicting no change", "least_change_taken_as_resolved": "11.1 kJ/mol of atoms"}}}, "warnings": "The compound is in the lowest of the ordered structures that were tried, which isn't always the one that is known, and it may form only when hot or under pressure. Most measured compounds of Cu, Ni, Fe and Co give out more heat than is calculated, so a positive heat needn't mean that one doesn't form. The rivals are the elements and a list of binary compounds, calculated in the same way, with no solid solutions or ternary compounds. Phonons aren't tested.", "volume_change_on_forming_from_the_solid_elements_percent": -0.38, "heat_of_formation_kJ_per_mole_of_atoms": -2.31, "energy_above_its_rivals_kJ_per_mole_of_atoms": -2.31, "rivals_lowest_mixture_by_shares_of_the_atoms": {"Ag": 0.5, "Al": 0.5}, "largest_move_of_an_atom_on_relaxing_angstrom": 0.01, "largest_strain_of_the_cells_shape_percent": 0.8, "passes_the_test_of_stability": true, "test_of_stability": "On relaxing, no atom moves by over 0.6 Å and the cell's shape strains by at most 12%. The crystal also lies at most 5 kJ for each mole of atoms above its rivals, or, if the compound without additives already lies above its own rivals, at most 5 kJ more than that.", "volume_cubic_angstrom_per_atom": 16.537, "density_g_per_cm3": 6.771, "structure_before_relaxing": {"cell_angstrom": [[1.4874, 0.8587, 8.9594], [-1.4874, 0.8587, 8.9594], [0.0, -1.7175, 8.9594]], "symbols": ["Al", "Al", "Ag", "Ag"], "fractional_positions": [[0.62486, 0.62486, 0.62486], [0.37514, 0.37514, 0.37514], [0.12209, 0.12209, 0.12209], [0.87791, 0.87791, 0.87791]]}, "structure_after_relaxing": {"cell_angstrom": [[1.4633, 0.8448, 8.9178], [-1.4633, 0.8448, 8.9178], [-0.0, -1.6897, 8.9178]], "symbols": ["Al", "Al", "Ag", "Ag"], "fractional_positions": [[0.62536, 0.62536, 0.62536], [0.37464, 0.37464, 0.37464], [0.12224, 0.12224, 0.12224], [0.87776, 0.87776, 0.87776]]}, "unused_percentage": "Where the design's additive is \"none\", nothing is added, and the percentage beside it has no effect.", "run_times": ["r²SCAN relaxation of the cell, 2 runs (4 atoms): 22 to 59 s each on 4 vCPUs (AMD EPYC).", "r²SCAN bands in the DFT code (4 atoms): 5 s on 16 vCPUs (AMD EPYC)."]}